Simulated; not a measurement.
{"formula": "NaCu2AsS4", "space_group": "I-42m", "property": "spin–orbit splittings at the band edges", "method": {"name": "r²SCAN with spin–orbit coupling", "program": "dft", "known_error": "In our tests on 11 semiconductors with no atom heavier than tellurium, r²SCAN's split-off energies were typically 5% under the measured ones (in Carrier and Wei, arXiv:cond-mat/0403409), while its gaps are usually too narrow, and its spin splittings have had only one test against measurement (Sakano et al., arXiv:1205.3005)."}, "notes": ["The bands, and so the gap, were made self-consistent with spin–orbit coupling, with no atom moved.", "Coordinates of k are in the reciprocal axes of the conventional cell.", "The remaining notes are on the crystal's structure and ground state.", "r²SCAN puts Cu's and Ag's filled d levels too high, so such a compound's gap is typically 0.6 to 1.1 eV too narrow, and can close."], "caution": "Some of these results are doubtful; see the notes after them.", "values": {"r²SCAN_gap_without_the_coupling_eV": 1.03, "r²SCAN_gap_with_the_coupling_eV": 1.02, "valence_top_at": "near k = (0.48, 0.48, 0)", "conduction_bottom_at": "Γ", "valence_spin_splitting_meV": 10, "valence_spin_splitting_coefficient_α_eV_Å": 0.16, "conduction_spin_splitting_meV": 0, "conduction_spin_splitting_coefficient_α_eV_Å": "under 0.05"}, "structure": {"cell": {"a": 5.801, "c": 9.525}, "sites": [["Na", "2a", 0, 0, 0], ["Cu", "4d", 0, 0.5, 0.25], ["As", "2b", 0, 0, 0.5], ["S", "8i", 0.2147, 0.2147, 0.3597]], "relaxed_in": "r²SCAN", "starting_structure": "a guess, made by putting other elements into a known structure and scaling its cell"}, "ground_state": {"method": "r²SCAN", "program": "dft", "energy_above_hull_meV_per_atom": 41, "magnetic_order": "none"}, "notes_on_the_results": {"notes": ["r²SCAN's gap with the coupling, 1.02 eV, is well under HSE06's with spin–orbit coupling, 1.96, which can make the spin splittings many times too large.", "Without the coupling, neither edge is a threefold level that lies clear of the other bands, so no split-off energy is given.", "Spins at the valence edge: the band's two branches lie 10 meV apart. The edge lies 0.032 Å⁻¹ from the zone-boundary point k = (0.5, 0.5, 0), where time reversal makes them meet, and 1.9 meV higher than the band there. Near that point they part by 2αk, with a linear coefficient α of 0.16 eV Å along [1 1 0] and next to nothing across it. The spins keep mostly to one axis, along [1 −1 0]. Their component along it makes up 99% of their squared length, with each direction of k weighted by its splitting squared. The points that are equivalent to it, or nearly, have other axes, and over them all the share is 50%. Rashba's pattern makes up 61% of the spins' squared length, with the same weights.", "Spins at the conduction edge: the band's two branches lie within 1 meV of each other. Near Γ they have no splitting that is linear in k, or one with a coefficient under 0.05 eV Å. The fit gives about 0.018, which is too small to be resolved here."]}, "run_times": {"this_property": ["r²SCAN+SOC single point with band energies (8 atoms, 75 k-points, with a search for the band edges over many further k-points): 22 s on 16 vCPUs (Intel Xeon)."]}}